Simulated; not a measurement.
{"formula": "PrP5", "space_group": "P2_1/m", "property": "elastic stiffness", "method": {"name": "r²SCAN, from the stresses under strains of about 1% with the atoms relaxed, at 0 K", "program": "our DFT code", "known_error": "In our tests of r²SCAN on semiconductors and insulators without moments, the bulk modulus was typically 6% from the measured one (167 crystals), and the shear modulus 4%, mostly too high (57)."}, "notes": ["The constants are the independent ones, in Voigt's notation, with x along a and y in the plane of a and b.", "The first three moduli are a polycrystal's, as Hill's means of Reuss's and Voigt's bounds, and they give the sound speeds and the Debye temperature. The hydrostatic bulk modulus is a single crystal's, in the limit of zero pressure. The minimum conductivity is Cahill's estimate of what vibrations alone would carry in the same solid fully disordered, at high temperature, and isn't the crystal's.", "An elastically stable crystal can still have unstable vibrations.", "With 4f held in the core, any softening from those electrons' order or their response to a strain is left out. In our tests on 19 such crystals of trivalent lanthanides, eight of them elements, the bulk modulus was typically 4% from the measured one.", "The remaining notes are on the crystal's structure and ground state.", "Pr is calculated as trivalent, with its 4f electrons held in the core, so their moment and levels are left out. Its PAW file is pslibrary's, regenerated with an added f projector that was set by agreement with VASP."], "caution": "The crystal's structure or ground state is in some doubt; see the notes after the results.", "values": {"bulk_modulus_GPa": 64.1, "shear_modulus_GPa": 36.6, "young_modulus_GPa": 92.3, "poisson_ratio": 0.26, "elastically_stable": true, "elastic_constants_GPa": {"C11": 92.8, "C12": 41.1, "C13": 39.3, "C22": 161, "C23": 39.6, "C33": 129, "C44": 33.6, "C55": 33.8, "C66": 39.2, "C15": -21.4, "C25": -3.9, "C35": -12.4, "C46": -8.0}, "density_g_per_cm3": 3.73, "hydrostatic_bulk_modulus_GPa": 58.9, "bulk_modulus_bounds_GPa": [58.9, 69.2], "shear_modulus_bounds_GPa": [34.4, 38.8], "universal_anisotropy_index": 0.83, "bulk_over_shear_modulus": 1.75, "young_moduli_along_x_y_z_GPa": [65.7, 137, 109], "linear_compressibilities_along_x_y_z_per_TPa": [9.33, 2.85, 4.79], "longitudinal_sound_speed_km_per_s": 5.5, "transverse_sound_speed_km_per_s": 3.13, "mean_sound_speed_km_per_s": 3.48, "debye_temperature_K": 370, "minimum_lattice_thermal_conductivity_W_per_m_K": 0.84}, "structure": {"cell": {"a": 5.089, "b": 9.616, "c": 5.498, "beta": 102.16}, "sites": [["Pr", "2e", 0.0092, 0.25, 0.3495], ["P", "2e", 0.2954, 0.25, 0.9026], ["P", "4f", 0.2964, 0.5305, 0.4009], ["P", "4f", 0.3862, 0.5897, 0.0489]], "relaxed_in": "r²SCAN", "starting_structure": "a calculated one from the Materials Project"}, "ground_state": {"method": "r²SCAN", "program": "our DFT code", "energy_above_hull_meV_per_atom": 0, "magnetic_order_without_4f_moments": "none"}, "notes_on_the_results": {"notes": ["The remaining notes are on the crystal's structure and ground state.", "In r²SCAN, a gap as narrow as this crystal's is often half the real one, or less."]}, "run_times": {"this_property": ["Our DFT code, r²SCAN relaxation in a fixed cell for the elastic constants, 8 runs (12 atoms, 1,183 k-points): from 87 s (5 steps) to 3.8 min (7 steps) on 16 vCPUs (AMD EPYC), summing to 21 min."]}}